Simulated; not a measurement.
{"material": "amorphous SiSnO₄ on Ga₂AsSb", "family": "amorphous insulators on silicon, germanium and other cubic channels", "design": {"channel": "Ga2AsSb", "host": "Sn", "guest": "Si", "share": 0.5, "nitrogen": 0}, "what": "band alignment of amorphous SiSnO₄ and Ga₂AsSb(001), as the mean of 10 stacks", "method": "A stack is periodic, with two abrupt interfaces on Ga₂AsSb(001), and has no native oxide, interlayer, hydrogen or fixed charge. Both of the channel's faces end in Ga. The insulator has just enough extra anions to take the electrons of the faces' cut bonds. The channel is an unstrained, ordered cell of eight atoms, and not a random alloy. The insulator was melted and quenched between the faces by the learned potential PET-MAD, with every mass set to 25 u, under restraints that keep the channel whole, its back bonds free of anions, the anions apart and the film unpolarised. Then r²SCAN relaxed it for up to about eight steps at one k-point, with the channel's inner planes held, and lined up the two sides by the potentials at their atoms. The insulator's edges are medians over 6 cells of the glass alone, which PET-MAD quenched and r²SCAN relaxed. They are from PBE0 with 1/ε∞ of exact exchange, in one snapshot of PET-MAD's zero-point and 300 K vibrations. The channel's edges are HSE06's at r²SCAN's lattice, with the valence edge raised as spin–orbit coupling raises r²SCAN's. The code is our DFT code, but for the channel's lattice and spin–orbit shift and the glass's ε∞, which are VASP's. The optical permittivity is from r²SCAN in VASP.", "check_against_measurements": {"summary": "This method failed its check, against internal photoemission from one group on 12 channels and photoemission from seven groups on silicon. Between channels, a change in the insulator's conduction edge over the channel's valence edge was 0.68 eV off (root mean square), where 0.5 was allowed and predicting no change gives 0.70. A change of insulator was 0.69 eV off for electrons, against 0.64, and 0.87 for holes, against 0.92. Without silica, both were about twice as far off as predicting no change. Against internal photoemission, the conduction edges of insulators other than silica lay 0.5 eV too low on silicon, on average, and 0.5 eV too high on germanium. Barriers for holes were 0.7 eV too high on average, and Al₂O₃'s and HfO₂'s on silicon 0.9 to 2.3 eV too high. Nine of the alloy channels weren't compared, SiGe among them. The channel's gap, which the barrier for electrons subtracts, is unchecked, as are the density, the permittivity and the bonds.", "properties": {}}, "caveats": ["The potential feels no long-range field, and it sets where the ions near the interface end up, and so the interface's dipole. Melting eight pairs again in r²SCAN moved their mean barriers by up to 0.7 eV, and the standard errors leave that out.", "A stack has a gap if r²SCAN gives it over 0.3 eV at its one k-point. The others are averaged in, and the mean is unsound if they are the majority.", "By our own rule, a cell is partly crystallised if its cations' strongest Bragg peak is over half a perfect crystal's. Glassy ones have 0.15 to 0.4 of it, and some lie between.", "The hybrid's gaps of these glasses can miss those of real films by about 2 eV either way. Silica's is 9.9 eV against a measured 8.9 (Afanas'ev and Stesmans, 2000)."], "percent_of_stacks_with_a_gap": 10.0, "channel_gap_ev": 0.405, "values": {"electron_barrier_ev": null, "hole_barrier_ev": null, "insulator_gap_ev": 5.559, "density_g_cm3": 3.737, "optical_permittivity": 2.69}, "standard_errors_of_sampling": {"electron_barrier_ev": 0.12, "hole_barrier_ev": 0.124, "insulator_gap_ev": 0.043, "density_g_cm3": 0.04, "optical_permittivity": 0.03}, "standard_deviation_between_stacks_ev": 0.346, "with_the_glass_edges_from": {"r2scan": {"electron_barrier_ev": null, "hole_barrier_ev": null}, "hse06": {"electron_barrier_ev": null, "hole_barrier_ev": null}, "dielectric_dependent_pbe0_at_rest": {"electron_barrier_ev": null, "hole_barrier_ev": null}}, "partly_crystallised_but_counted_with_the_rest": {"stacks": "0 of 10", "cells_of_the_glass": "0 of 6"}, "definitions": "The barrier for holes is the channel's valence edge less the insulator's, and that for electrons is the insulator's conduction edge less the channel's. By our own rule, the glass's valence edge passes over one filled level for every 20 anions, which in oxides usually puts it 0.2 to 0.7 eV under the highest, and with nitrogen can put it further. Its conduction edge passes over up to as many empty levels that are spread over fewer than ten atoms.", "notes_on_the_results": {"why_null": "Most of this design's stacks have no gap, so charge can cross their interfaces and pin the line-up. The mean barriers are left null, as are those of each stack with no gap."}, "run_times": ["r²SCAN and HSE06 on the channel's crystal in our DFT code (8 atoms): 91 s on 16 vCPUs (AMD EPYC).", "melt, quench and vibrations of the glass with PET-MAD, 6 runs (114 atoms): 2,376 to 2,597 s each on 4 vCPUs (AMD EPYC).", "r²SCAN relaxation of the glass in our DFT code, 6 runs (114 atoms): 171 to 1,532 s each on 16 vCPUs (AMD EPYC, Intel Xeon).", "levels of the glass in our DFT code, once with HSE06 and twice with dielectric-dependent PBE0, 6 runs (114 atoms): 334 to 746 s each on 16 vCPUs (AMD EPYC, Intel Xeon).", "melt and quench of the insulator on the channel with PET-MAD, 10 runs (256 atoms): 455 to 1,346 s each on 16 vCPUs (AMD EPYC, Intel Xeon).", "r²SCAN relaxation of the stack in our DFT code, 10 runs (256 atoms): 299 to 738 s each on 16 vCPUs (AMD EPYC, Intel Xeon)."]}